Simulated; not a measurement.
{"series": "Ions by the loss of CO from Mo(CO)(NO)X, in the gas", "what_changes": "the ligand X", "about": "These values are gathered from the members' own records, and the series may have further members that aren't given here. A pair of members is compared in the methods that have both. The methods disagree on it if two put it in opposite orders, each by more than any stated margin, and it's otherwise too close to tell if one is within that margin. Signs are counted likewise. A percentage is null where the mean size is within the margin. Agreement between methods doesn't show that they're right.", "quantities": [{"quantity": "the threshold at 0 K of dissociative ionisation, in eV", "methods_and_checks": ["A threshold is the least energy that an electron has to bring for the parts at rest, with no barrier or resonance calculated, and a negative one means that the step gives out energy. Single points in PySCF, in a triple-zeta basis with diffuse functions (quadruple zeta for CCSD(T)), on ωB97X-D3(BJ) structures, with a shared spin–orbit shift and, unless the value is vertical, zero-point energy. A member may never have been made. Each ion has the lowest form that any start reached. Other isomers weren't searched for, and may lie lower. The check that follows covers only the members that are marked as within it. On 16 measured thresholds of dissociative ionisation (of halomethanes, three hydrides and three carbonyls), ωB97M-V is off by a mean of 0.25 eV (2.1%), which passes the limit of 3% that was set beforehand, as do its trends."], "members": [{"member": "e⁻ + MoCp(CO)(NO) → MoCp(NO)⁺ + CO + 2 e⁻ (X = Cp)", "note": "The double hybrid lies 0.81 eV outside the other functionals' range for this value. Either side may be wrong, as where one determinant describes a species badly. In ωB97M-V, MoCp(NO)⁺ is a mixture of spins (⟨S²⟩ is 1.17, against 0.75 for a pure doublet), and no energy is corrected for that.", "ωB97M-V": 8.32, "PBE0-D3(BJ)": 8.58, "r²SCAN-D4": 8.74, "B2GP-PLYP-D3(BJ)": 9.55}, {"member": "e⁻ + Mo(MeCp)(CO)(NO) → Mo(MeCp)(NO)⁺ + CO + 2 e⁻ (X = MeCp, methylcyclopentadienyl)", "note": "The double hybrid lies 0.83 eV outside the other functionals' range for this value. Either side may be wrong, as where one determinant describes a species badly. In ωB97M-V, Mo(MeCp)(NO)⁺ is a mixture of spins (⟨S²⟩ is 1.20, against 0.75 for a pure doublet), and no energy is corrected for that.", "ωB97M-V": 8.2, "PBE0-D3(BJ)": 8.44, "r²SCAN-D4": 8.6, "B2GP-PLYP-D3(BJ)": 9.43}, {"member": "e⁻ + Mo(EtCp)(CO)(NO) → Mo(EtCp)(NO)⁺ + CO + 2 e⁻ (X = EtCp, ethylcyclopentadienyl)", "note": "The double hybrid lies 0.84 eV outside the other functionals' range for this value. Either side may be wrong, as where one determinant describes a species badly. In ωB97M-V, Mo(EtCp)(NO)⁺ is a mixture of spins (⟨S²⟩ is 0.98, against 0.75 for a pure doublet), and no energy is corrected for that. Its own record has more doubts.", "ωB97M-V": 8.11, "PBE0-D3(BJ)": 8.35, "r²SCAN-D4": 8.5, "B2GP-PLYP-D3(BJ)": 9.34}], "agreement": {"margin": 0.05, "all methods": {"on_each_member's_sign": {"agree": 3, "disagree": 0}, "on_each_pair's_order": {"agree": 3, "disagree": 0}}, "PBE0-D3(BJ) against ωB97M-V": {"on_each_member's_sign": {"agree": 3, "disagree": 0}, "on_each_pair's_order": {"agree": 3, "disagree": 0}, "mean_difference": 0.247, "mean_absolute_difference_as_percent_of_the_mean_size": 3.0, "mean_absolute_difference_in_changes_between_members_as_percent_of_their_mean_size": 9.5}, "r²SCAN-D4 against ωB97M-V": {"on_each_member's_sign": {"agree": 3, "disagree": 0}, "on_each_pair's_order": {"agree": 3, "disagree": 0}, "mean_difference": 0.403, "mean_absolute_difference_as_percent_of_the_mean_size": 4.9, "mean_absolute_difference_in_changes_between_members_as_percent_of_their_mean_size": 14.3}, "B2GP-PLYP-D3(BJ) against ωB97M-V": {"on_each_member's_sign": {"agree": 3, "disagree": 0}, "on_each_pair's_order": {"agree": 3, "disagree": 0}, "mean_difference": 1.23, "mean_absolute_difference_as_percent_of_the_mean_size": 15.0, "mean_absolute_difference_in_changes_between_members_as_percent_of_their_mean_size": 0.0}}}, {"quantity": "the threshold at 0 K of dissociative attachment, with the electron on what remains, in eV", "methods_and_checks": ["A threshold is the least energy that an electron has to bring for the parts at rest, with no barrier or resonance calculated, and a negative one means that the step gives out energy. Single points in PySCF, in a triple-zeta basis with diffuse functions (quadruple zeta for CCSD(T)), on ωB97X-D3(BJ) structures, with a shared spin–orbit shift and, unless the value is vertical, zero-point energy. A member may never have been made. Each ion has the lowest form that any start reached. Other isomers weren't searched for, and may lie lower. Thresholds of attachment aren't checked against measurements."], "members": [{"member": "e⁻ + MoCp(CO)(NO) → MoCp(NO)⁻ + CO (X = Cp)", "note": "ωB97M-V lies 0.31 eV outside the other functionals' range for this value, so the main value is unsure. In smaller compounds of transition metals where it did so, CCSD(T) usually lay towards the others. The double hybrid lies 0.72 eV outside the other functionals' range for this value. Either side may be wrong, as where one determinant describes a species badly. Its own record has more doubts.", "ωB97M-V": 0.58, "PBE0-D3(BJ)": 0.89, "r²SCAN-D4": 1.0, "B2GP-PLYP-D3(BJ)": 1.71}, {"member": "e⁻ + Mo(MeCp)(CO)(NO) → Mo(MeCp)(NO)⁻ + CO (X = MeCp, methylcyclopentadienyl)", "note": "The double hybrid lies 0.74 eV outside the other functionals' range for this value. Either side may be wrong, as where one determinant describes a species badly. In the reference determinant of B2GP-PLYP-D3(BJ), Mo(MeCp)(NO)⁻ is a mixture of spins (⟨S²⟩ is 4.37, against 3.75 for a pure quartet), which makes B2GP-PLYP-D3(BJ) less sure.", "ωB97M-V": 0.67, "PBE0-D3(BJ)": 0.97, "r²SCAN-D4": 1.08, "B2GP-PLYP-D3(BJ)": 1.82}, {"member": "e⁻ + Mo(EtCp)(CO)(NO) → Mo(EtCp)(NO)⁻ + CO (X = EtCp, ethylcyclopentadienyl)", "note": "ωB97M-V lies 0.31 eV outside the other functionals' range for this value, so the main value is unsure. In smaller compounds of transition metals where it did so, CCSD(T) usually lay towards the others. The double hybrid lies 0.73 eV outside the other functionals' range for this value. Either side may be wrong, as where one determinant describes a species badly. Its own record has more doubts.", "ωB97M-V": 0.63, "PBE0-D3(BJ)": 0.94, "r²SCAN-D4": 1.05, "B2GP-PLYP-D3(BJ)": 1.78}], "agreement": {"margin": 0.05, "all methods": {"on_each_member's_sign": {"agree": 3, "disagree": 0}, "on_each_pair's_order": {"agree": 1, "disagree": 0, "too_close_to_tell": 2}}, "PBE0-D3(BJ) against ωB97M-V": {"on_each_member's_sign": {"agree": 3, "disagree": 0}, "on_each_pair's_order": {"agree": 1, "disagree": 0, "too_close_to_tell": 2}, "mean_difference": 0.307, "mean_absolute_difference_as_percent_of_the_mean_size": 48.9, "mean_absolute_difference_in_changes_between_members_as_percent_of_their_mean_size": 11.1}, "r²SCAN-D4 against ωB97M-V": {"on_each_member's_sign": {"agree": 3, "disagree": 0}, "on_each_pair's_order": {"agree": 1, "disagree": 0, "too_close_to_tell": 2}, "mean_difference": 0.417, "mean_absolute_difference_as_percent_of_the_mean_size": 66.5, "mean_absolute_difference_in_changes_between_members_as_percent_of_their_mean_size": 11.1}, "B2GP-PLYP-D3(BJ) against ωB97M-V": {"on_each_member's_sign": {"agree": 3, "disagree": 0}, "on_each_pair's_order": {"agree": 1, "disagree": 0, "too_close_to_tell": 2}, "mean_difference": 1.14, "mean_absolute_difference_as_percent_of_the_mean_size": 182.4, "mean_absolute_difference_in_changes_between_members_as_percent_of_their_mean_size": 22.2}}}]}